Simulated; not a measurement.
{"formula": "CsNaNpBr6", "space_group": "P-31c", "property": "magnetic ground state among collinear orders", "method": {"name": "r²SCAN+U (U = 1 eV on Np)", "program": "dft", "known_error": "Our tests don't give its error for the magnetic order of a compound of Np or Pu, and it can choose the wrong order, or give one to a crystal that really has none."}, "notes": ["The moments are spins alone, and a site's is that within a sphere whose radius is about 0.4 of its atom's shortest bond.", "The values with spin–orbit coupling rest on a further run, with no atom moved and the spins started along c. All the others leave it out. A small change in an actinide's spin doesn't show that the coupling matters little.", "The moments on neptunium are the spins alone, without the orbital moment, which opposes the spin and is usually as large or larger. The real moments on neptunium, and their order, may be quite different, or they may vanish.", "This is the lowest state found from seven collinear starts.", "With spin–orbit coupling a gap in r²SCAN+U is usually too narrow, so it needn't be nearer the real one than the gap without."], "caution": "Some of these results are doubtful; see the notes after them.", "values": {"magnetic_order": "ferromagnetic", "kind_of_order_is_decided_in_this_method": false, "net_moment_μB_per_formula_unit": 3.0, "magnetisation_T": 0.09, "site_moments_μB": {"Np": 2.99}, "with_spin_orbit": {"sizes_of_spin_moments_μB": {"Np": 2.84}, "net_spin_moment_μB_per_formula_unit": 2.88}, "without_it_on_the_same_k_points": {"sizes_of_spin_moments_μB": {"Np": 2.99}, "net_spin_moment_μB_per_formula_unit": 3.0}}, "structure": {"cell": {"a": 7.45, "c": 16.142}, "sites": [["Cs", "2b", 0, 0, 0], ["Na", "2c", "1/3", "2/3", 0.25], ["Np", "2d", "2/3", "1/3", 0.25], ["Br", "12i", 0.0191, 0.374, 0.6503]], "relaxed_in": "r²SCAN+U (U = 1 eV on Np)", "starting_structure": "a calculated one from the Alexandria database"}, "ground_state": {"method": "r²SCAN+U", "program": "dft", "energy_above_hull_meV_per_atom": 20}, "notes_on_the_results": {"notes": ["The magnetic order is undecided, since the lowest states are too close to rank with confidence. One of them has opposed spins and no net moment, and the values are for another. The spins lie 7.4 Å or more apart and hardly couple, so they would be paramagnetic at all but the lowest temperatures.", "The electrons with a U may settle in several states, and this is the lowest that a search found in this cell. A run that starts from free atoms' orbitals, with high parallel spins, ends instead in a metal. That lies 73 meV per atom above the lowest state that a search of the orbitals finds, with both on a starting guess that a learned potential had relaxed and DFT hadn't."]}}